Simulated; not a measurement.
{"formula": "Co3Ni5", "space_group": "Pmm2", "property": "magnetic ground state among collinear orders", "method": {"name": "r²SCAN", "program": "dft", "known_error": "On metals of V to Ni other than oxides and halides in our tests, it told rightly whether a magnet has a net moment or is an antiferromagnet in 82 of 96, made strong magnets' net moments 14% too large on average, and gave moments to 13 of 22 that have no magnetic order. Its competing phases and elements may have used any of our builds. Put on one zero, their energies agreed within 0.13 meV per atom in nine of ten, but about one magnetic run in fifty ended in another state."}, "notes": ["The moments are spins alone, and a site's is that within a sphere whose radius is about 0.4 of its atom's shortest bond.", "A label such as Co1 counts that element's sites, in the structure's order.", "Moments that are too large can reverse the polarisation's sign, as they do in iron.", "r²SCAN puts the magnetic metals Cr, Fe and Co too low in energy beside many of their compounds, so one that has been made can seem unstable, most of all where that element is among its competing phases.", "In our tests r²SCAN made most magnetic metals' net moments too large, a few by over half. A weak moment can be several times too large, and even a large one may not be real."], "caution": "Some of these results are doubtful; see the notes after them.", "values": {"magnetic_order": "ferromagnetic", "kind_of_order_is_decided_in_this_method": true, "net_moment_μB_per_formula_unit": 9.1, "magnetisation_T": 1.25, "site_moments_μB": {"Co1": 2.0, "Co2": 1.96, "Co3": 1.96, "Ni1": 0.79, "Ni2": 0.76, "Ni3": 0.76, "Ni4": 0.8, "Ni5": 0.79}, "spin_polarisation_at_fermi_level_percent": -76, "list_of_orders": [{"order": "parallel spins", "energy_meV_per_magnetic_atom": 0}, {"order": "spins opposed in none of the Co1–Co2 pairs at 2.44 Å, none of the Co3–Ni4 pairs at 2.45 Å, none of the Ni1–Ni2 pairs at 2.45 Å and all of the Ni2–Ni3 pairs at 2.46 Å", "energy_meV_per_magnetic_atom": 24}, {"order": "spins opposed in none of the Co1–Co2 pairs at 2.44 Å, none of the Co3–Ni4 pairs at 2.45 Å, all of the Ni1–Ni2 pairs at 2.45 Å and none of the Ni2–Ni3 pairs at 2.46 Å", "energy_meV_per_magnetic_atom": 25}, {"order": "spins opposed in all of the Co1–Co2 pairs at 2.44 Å, none of the Co3–Ni4 pairs at 2.45 Å, none of the Ni1–Ni2 pairs at 2.45 Å and none of the Ni2–Ni3 pairs at 2.46 Å (0.3 to 0.8 μB on Ni)", "energy_meV_per_magnetic_atom": 108}]}, "structure": {"cell": {"a": 2.457, "b": 3.998, "c": 8.614}, "sites": [["Co", "1a", 0, 0, 0], ["Co", "1b", 0, 0.5, 0.1626], ["Co", "1c", 0.5, 0, 0.2514], ["Ni", "1a", 0, 0, 0.4988], ["Ni", "1b", 0, 0.5, 0.6642], ["Ni", "1c", 0.5, 0, 0.7493], ["Ni", "1d", 0.5, 0.5, 0.4155], ["Ni", "1d", 0.5, 0.5, 0.9137]], "relaxed_in": "r²SCAN", "starting_structure": "a calculated one from the Alexandria database"}, "ground_state": {"method": "r²SCAN", "program": "dft", "energy_above_hull_meV_per_atom": 33}, "notes_on_the_results": {"notes": ["By their coarse meshes of k-points, the list's energies can be several meV off.", "The polarisation is averaged over about 0.1 eV, and is negative since it favours the minority spin.", "Another structure of this formula, one from Alexandria in space group P2/m, lies 16 meV per atom below the crystal.", "This is the lowest state found from 53 collinear starts. The list's distances and energies, per Co or Ni atom, are from rougher runs with fewer k-points, on the structure relaxed from parallel spins. With the two compared states relaxed and with the full k-points, the best other state (spins opposed in none of the Co1–Co2 pairs at 2.44 Å, none of Co3–Ni4 at 2.45 Å, all of Ni1–Ni2 at 2.45 Å and none of Ni2–Ni3 at 2.46 Å) lies 23 meV per Co or Ni atom higher. The list leaves out further states, from +109 up."]}}